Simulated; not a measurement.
{"formula": "RbLaSiS4", "space_group": "Pnma", "property": "infrared spectrum", "method": {"name": "r²SCAN+rVV10, from the harmonic vibrations at Γ and the Born charges, with the response to a field in r²SCAN", "program": "dft", "known_error": "In our tests of r²SCAN on 200 measured infrared and Raman lines of 41 crystals, half of the frequencies were within 1.6% and nine in ten within 7%, soft ones worst, but no intensity was compared with a measurement."}, "notes": ["By symmetry, the optical modes are 13Ag + 8B1g + 13B2g + 8B3g, seen in Raman spectra alone; 12B1u + 7B2u + 12B3u, seen in infrared spectra alone; and 8Au, seen in neither.", "Only a few kinds of bond are examined in naming a mode's motion, so it may also stretch others.", "The lines are at their harmonic, transverse frequencies, and a negative one is imaginary. Stability away from Γ wasn't calculated. Intensities are areas, averaged over directions and for a mole of the formula as it's written. A relative one has the largest as 100, and is null where symmetry forbids the line. Brackets give the direction of the field that is absorbed. Only the main shares of the kinetic energy are given.", "The remaining notes are on the crystal's structure and ground state.", "The gap in r²SCAN+rVV10 is typically 20 to 30% too narrow, by our tests."], "caution": "Some of these results are doubtful; see the notes after them.", "structure": {"cell": {"a": 17.106, "b": 6.624, "c": 6.523}, "sites": [["Rb", "4c", 0.216, 0.25, 0.0245], ["La", "4c", 0.4753, 0.25, 0.2117], ["Si", "4c", 0.4081, 0.25, 0.7154], ["S", "4c", 0.0292, 0.25, 0.8644], ["S", "4c", 0.3345, 0.25, 0.4583], ["S", "8d", 0.1112, 0.0021, 0.4097]], "relaxed_in": "r²SCAN+rVV10", "starting_structure": "a calculated one from the Materials Project"}, "values": {"infrared_active_lines": 31, "strongest_line_cm-1": null, "as_calculated_for_the_unstable_structure": {"strongest_line_cm-1": 514, "its_intensity_km_per_mol": 405, "total_intensity_km_per_mol": 2223, "highest_polar_longitudinal_frequency_cm-1": 588, "lines": [{"frequency_cm-1": -41, "symmetry": "Au", "relative_intensity": null, "raman_active": false, "kinetic_energy": "S 68%, La 29%", "motion": "stretches La–S"}, {"frequency_cm-1": -41, "symmetry": "B2u (∥ b)", "relative_intensity": 28, "raman_active": false, "kinetic_energy": "S 69%, La 28%", "motion": "stretches La–S"}, {"frequency_cm-1": 21, "symmetry": "B3u (∥ a)", "relative_intensity": 0, "raman_active": false, "kinetic_energy": "La 48%, S 41%"}, {"frequency_cm-1": 28, "symmetry": "Au", "relative_intensity": null, "raman_active": false, "kinetic_energy": "La 46%, S 37%"}, {"frequency_cm-1": 43, "symmetry": "Ag", "relative_intensity": null, "raman_active": true, "kinetic_energy": "Rb 97%"}, {"frequency_cm-1": 48, "symmetry": "B1u (∥ c)", "relative_intensity": 2, "raman_active": false, "kinetic_energy": "Rb 54%, La 28%, S 16%"}, {"frequency_cm-1": 50, "symmetry": "B3g", "relative_intensity": null, "raman_active": true, "kinetic_energy": "Rb 79%, S 15%"}, {"frequency_cm-1": 51, "symmetry": "B2g", "relative_intensity": null, "raman_active": true, "kinetic_energy": "Rb 93%"}, {"frequency_cm-1": 55, "symmetry": "B1u (∥ c)", "relative_intensity": 0, "raman_active": false, "kinetic_energy": "La 40%, S 30%, Rb 24%"}, {"frequency_cm-1": 55, "symmetry": "B3u (∥ a)", "relative_intensity": 0, "raman_active": false, "kinetic_energy": "Rb 97%"}, {"frequency_cm-1": 58, "symmetry": "B1g", "relative_intensity": null, "raman_active": true, "kinetic_energy": "La 52%, Rb 30%, S 17%", "motion": "stretches La–S"}, {"frequency_cm-1": 63, "symmetry": "B3g", "relative_intensity": null, "raman_active": true, "kinetic_energy": "La 71%, S 22%", "motion": "stretches La–S"}, {"frequency_cm-1": 65, "symmetry": "B2u (∥ b)", "relative_intensity": 3, "raman_active": false, "kinetic_energy": "Rb 69%, S 16%"}, {"frequency_cm-1": 67, "symmetry": "B1g", "relative_intensity": null, "raman_active": true, "kinetic_energy": "Rb 56%, La 23%, S 21%"}, {"frequency_cm-1": 70, "symmetry": "Au", "relative_intensity": null, "raman_active": false, "kinetic_energy": "Rb 82%"}, {"frequency_cm-1": 78, "symmetry": "Ag", "relative_intensity": null, "raman_active": true, "kinetic_energy": "Rb 93%"}, {"frequency_cm-1": 82, "symmetry": "B2g", "relative_intensity": null, "raman_active": true, "kinetic_energy": "La 49%, S 28%, Rb 17%"}, {"frequency_cm-1": 83, "symmetry": "B1u (∥ c)", "relative_intensity": 0, "raman_active": false, "kinetic_energy": "Rb 98%"}, {"frequency_cm-1": 84, "symmetry": "Ag", "relative_intensity": null, "raman_active": true, "kinetic_energy": "La 72%, S 23%"}, {"frequency_cm-1": 87, "symmetry": "Ag", "relative_intensity": null, "raman_active": true, "kinetic_energy": "La 65%, S 26%"}, {"frequency_cm-1": 87, "symmetry": "B2g", "relative_intensity": null, "raman_active": true, "kinetic_energy": "La 74%, S 20%"}, {"frequency_cm-1": 95, "symmetry": "B2g", "relative_intensity": null, "raman_active": true, "kinetic_energy": "Rb 78%"}, {"frequency_cm-1": 96, "symmetry": "B3u (∥ a)", "relative_intensity": 12, "raman_active": false, "kinetic_energy": "Rb 77%"}, {"frequency_cm-1": 113, "symmetry": "B1g", "relative_intensity": null, "raman_active": true, "kinetic_energy": "S 69%, Si 20%", "motion": "shifts SiS₄ groups"}, {"frequency_cm-1": 114, "symmetry": "B3g", "relative_intensity": null, "raman_active": true, "kinetic_energy": "S 68%, Si 20%", "motion": "shifts SiS₄ groups"}, {"frequency_cm-1": 128, "symmetry": "Au", "relative_intensity": null, "raman_active": false, "kinetic_energy": "S 89%", "motion": "turns SiS₄ groups"}, {"frequency_cm-1": 130, "symmetry": "B2u (∥ b)", "relative_intensity": 1, "raman_active": false, "kinetic_energy": "S 90%", "motion": "turns SiS₄ groups"}, {"frequency_cm-1": 134, "symmetry": "B1g", "relative_intensity": null, "raman_active": true, "kinetic_energy": "S 77%, La 18%", "motion": "turns SiS₄ groups"}, {"frequency_cm-1": 136, "symmetry": "B3g", "relative_intensity": null, "raman_active": true, "kinetic_energy": "S 80%, La 15%", "motion": "turns SiS₄ groups"}, {"frequency_cm-1": 138, "symmetry": "B2g", "relative_intensity": null, "raman_active": true, "kinetic_energy": "S 63%, Si 27%", "motion": "shifts SiS₄ groups"}, {"frequency_cm-1": 140, "symmetry": "Ag", "relative_intensity": null, "raman_active": true, "kinetic_energy": "S 65%, Si 27%", "motion": "shifts SiS₄ groups"}, {"frequency_cm-1": 153, "symmetry": "B3u (∥ a)", "relative_intensity": 6, "raman_active": false, "kinetic_energy": "La 45%, S 40%", "motion": "stretches La–S"}, {"frequency_cm-1": 154, "symmetry": "B3g", "relative_intensity": null, "raman_active": true, "kinetic_energy": "S 95%", "motion": "turns SiS₄ groups"}, {"frequency_cm-1": 155, "symmetry": "B1g", "relative_intensity": null, "raman_active": true, "kinetic_energy": "S 96%", "motion": "turns SiS₄ groups"}, {"frequency_cm-1": 155, "symmetry": "B1u (∥ c)", "relative_intensity": 81, "raman_active": false, "kinetic_energy": "La 47%, S 43%", "motion": "stretches La–S"}, {"frequency_cm-1": 160, "symmetry": "Au", "relative_intensity": null, "raman_active": false, "kinetic_energy": "S 70%, La 21%", "motion": "stretches La–S"}, {"frequency_cm-1": 160, "symmetry": "B2u (∥ b)", "relative_intensity": 27, "raman_active": false, "kinetic_energy": "S 70%, La 21%", "motion": "stretches La–S"}, {"frequency_cm-1": 160, "symmetry": "B2g", "relative_intensity": null, "raman_active": true, "kinetic_energy": "S 54%, La 37%", "motion": "stretches La–S"}, {"frequency_cm-1": 160, "symmetry": "Ag", "relative_intensity": null, "raman_active": true, "kinetic_energy": "S 55%, La 37%", "motion": "stretches La–S"}, {"frequency_cm-1": 161, "symmetry": "B3u (∥ a)", "relative_intensity": 10, "raman_active": false, "kinetic_energy": "La 47%, S 36%, Si 17%", "motion": "stretches La–S"}, {"frequency_cm-1": 171, "symmetry": "B1u (∥ c)", "relative_intensity": 8, "raman_active": false, "kinetic_energy": "S 55%, La 26%, Si 19%"}, {"frequency_cm-1": 173, "symmetry": "B1u (∥ c)", "relative_intensity": 0, "raman_active": false, "kinetic_energy": "S 81%", "motion": "turns SiS₄ groups"}, {"frequency_cm-1": 176, "symmetry": "B3u (∥ a)", "relative_intensity": 0, "raman_active": false, "kinetic_energy": "S 98%", "motion": "turns SiS₄ groups"}, {"frequency_cm-1": 182, "symmetry": "Ag", "relative_intensity": null, "raman_active": true, "kinetic_energy": "S 82%", "motion": "turns SiS₄ groups"}, {"frequency_cm-1": 185, "symmetry": "B2g", "relative_intensity": null, "raman_active": true, "kinetic_energy": "S 83%", "motion": "turns SiS₄ groups"}, {"frequency_cm-1": 196, "symmetry": "B2u (∥ b)", "relative_intensity": 7, "raman_active": false, "kinetic_energy": "S 100%", "motion": "bends SiS₄ groups"}, {"frequency_cm-1": 197, "symmetry": "Au", "relative_intensity": null, "raman_active": false, "kinetic_energy": "S 99%", "motion": "bends SiS₄ groups"}, {"frequency_cm-1": 212, "symmetry": "B3g", "relative_intensity": null, "raman_active": true, "kinetic_energy": "S 96%", "motion": "bends SiS₄ groups"}, {"frequency_cm-1": 212, "symmetry": "B1g", "relative_intensity": null, "raman_active": true, "kinetic_energy": "S 96%", "motion": "bends SiS₄ groups"}, {"frequency_cm-1": 227, "symmetry": "Au", "relative_intensity": null, "raman_active": false, "kinetic_energy": "S 84%, Si 15%", "motion": "bends SiS₄ groups"}, {"frequency_cm-1": 228, "symmetry": "B2u (∥ b)", "relative_intensity": 19, "raman_active": false, "kinetic_energy": "S 84%, Si 15%", "motion": "bends SiS₄ groups"}, {"frequency_cm-1": 231, "symmetry": "B1g", "relative_intensity": null, "raman_active": true, "kinetic_energy": "S 86%", "motion": "bends SiS₄ groups"}, {"frequency_cm-1": 232, "symmetry": "B3g", "relative_intensity": null, "raman_active": true, "kinetic_energy": "S 86%", "motion": "bends SiS₄ groups"}, {"frequency_cm-1": 236, "symmetry": "Ag", "relative_intensity": null, "raman_active": true, "kinetic_energy": "S 95%", "motion": "bends SiS₄ groups"}, {"frequency_cm-1": 236, "symmetry": "B2g", "relative_intensity": null, "raman_active": true, "kinetic_energy": "S 95%", "motion": "bends SiS₄ groups"}, {"frequency_cm-1": 251, "symmetry": "B3u (∥ a)", "relative_intensity": 3, "raman_active": false, "kinetic_energy": "S 97%", "motion": "bends SiS₄ groups"}, {"frequency_cm-1": 252, "symmetry": "B1u (∥ c)", "relative_intensity": 10, "raman_active": false, "kinetic_energy": "S 97%", "motion": "bends SiS₄ groups"}, {"frequency_cm-1": 267, "symmetry": "Ag", "relative_intensity": null, "raman_active": true, "kinetic_energy": "S 89%", "motion": "bends SiS₄ groups"}, {"frequency_cm-1": 267, "symmetry": "B2g", "relative_intensity": null, "raman_active": true, "kinetic_energy": "S 89%", "motion": "bends SiS₄ groups"}, {"frequency_cm-1": 268, "symmetry": "B3u (∥ a)", "relative_intensity": 6, "raman_active": false, "kinetic_energy": "S 85%", "motion": "bends SiS₄ groups"}, {"frequency_cm-1": 270, "symmetry": "B1u (∥ c)", "relative_intensity": 23, "raman_active": false, "kinetic_energy": "S 85%", "motion": "bends SiS₄ groups"}, {"frequency_cm-1": 289, "symmetry": "Ag", "relative_intensity": null, "raman_active": true, "kinetic_energy": "S 91%", "motion": "bends SiS₄ groups"}, {"frequency_cm-1": 290, "symmetry": "B2g", "relative_intensity": null, "raman_active": true, "kinetic_energy": "S 91%", "motion": "bends SiS₄ groups"}, {"frequency_cm-1": 294, "symmetry": "B3u (∥ a)", "relative_intensity": 9, "raman_active": false, "kinetic_energy": "S 88%", "motion": "bends SiS₄ groups"}, {"frequency_cm-1": 298, "symmetry": "B1u (∥ c)", "relative_intensity": 9, "raman_active": false, "kinetic_energy": "S 88%", "motion": "bends SiS₄ groups"}, {"frequency_cm-1": 404, "symmetry": "Ag", "relative_intensity": null, "raman_active": true, "kinetic_energy": "S 99%", "motion": "stretches Si–S symmetrically"}, {"frequency_cm-1": 404, "symmetry": "B2g", "relative_intensity": null, "raman_active": true, "kinetic_energy": "S 99%", "motion": "stretches Si–S symmetrically"}, {"frequency_cm-1": 405, "symmetry": "B3u (∥ a)", "relative_intensity": 0, "raman_active": false, "kinetic_energy": "S 100%", "motion": "stretches Si–S symmetrically"}, {"frequency_cm-1": 406, "symmetry": "B1u (∥ c)", "relative_intensity": 3, "raman_active": false, "kinetic_energy": "S 100%", "motion": "stretches Si–S symmetrically"}, {"frequency_cm-1": 513, "symmetry": "Au", "relative_intensity": null, "raman_active": false, "kinetic_energy": "Si 62%, S 38%", "motion": "stretches Si–S antisymmetrically"}, {"frequency_cm-1": 514, "symmetry": "B2u (∥ b)", "relative_intensity": 100, "raman_active": false, "kinetic_energy": "Si 62%, S 38%", "motion": "stretches Si–S antisymmetrically"}, {"frequency_cm-1": 515, "symmetry": "B1g", "relative_intensity": null, "raman_active": true, "kinetic_energy": "Si 62%, S 38%", "motion": "stretches Si–S antisymmetrically"}, {"frequency_cm-1": 516, "symmetry": "B3g", "relative_intensity": null, "raman_active": true, "kinetic_energy": "Si 62%, S 38%", "motion": "stretches Si–S antisymmetrically"}, {"frequency_cm-1": 519, "symmetry": "Ag", "relative_intensity": null, "raman_active": true, "kinetic_energy": "Si 63%, S 37%", "motion": "stretches Si–S antisymmetrically"}, {"frequency_cm-1": 520, "symmetry": "B2g", "relative_intensity": null, "raman_active": true, "kinetic_energy": "Si 63%, S 37%", "motion": "stretches Si–S antisymmetrically"}, {"frequency_cm-1": 529, "symmetry": "B3u (∥ a)", "relative_intensity": 37, "raman_active": false, "kinetic_energy": "Si 62%, S 38%", "motion": "stretches Si–S antisymmetrically"}, {"frequency_cm-1": 538, "symmetry": "B1u (∥ c)", "relative_intensity": 50, "raman_active": false, "kinetic_energy": "Si 62%, S 38%", "motion": "stretches Si–S antisymmetrically"}, {"frequency_cm-1": 561, "symmetry": "Ag", "relative_intensity": null, "raman_active": true, "kinetic_energy": "Si 67%, S 33%", "motion": "stretches Si–S antisymmetrically"}, {"frequency_cm-1": 566, "symmetry": "B1u (∥ c)", "relative_intensity": 73, "raman_active": false, "kinetic_energy": "Si 65%, S 34%", "motion": "stretches Si–S antisymmetrically"}, {"frequency_cm-1": 567, "symmetry": "B3u (∥ a)", "relative_intensity": 20, "raman_active": false, "kinetic_energy": "Si 67%, S 33%", "motion": "stretches Si–S antisymmetrically"}, {"frequency_cm-1": 570, "symmetry": "B2g", "relative_intensity": null, "raman_active": true, "kinetic_energy": "Si 66%, S 33%", "motion": "stretches Si–S antisymmetrically"}]}}, "ground_state": {"method": "r²SCAN+rVV10", "program": "dft", "energy_above_hull_meV_per_atom": 0, "magnetic_order": "none"}, "notes_on_the_results": {"notes": ["The second strongest line, at 155 cm⁻¹, is 81% as strong as the strongest, so a small error could make them change places. No line or strength counts as a value, since the structure is unstable.", "The Born charges, as means over directions and each element's atoms, are 1.37 for Rb, 3.57 for La, 2.30 for Si and −1.81 for S. A line's dipole needn't follow from the mean Born charges, since their principal values run from 1.15 to 1.75 for Rb, from 2.35 to 4.56 for La, from 1.52 to 3.01 for Si and from −2.50 to −1.08 for S.", "An imaginary frequency means that in r²SCAN+rVV10 the crystal would distort along that vibration. Moving the atoms along the vibration at 41i cm⁻¹ would lower the space group to P2_12_12_1."]}, "run_times": {"this_property": ["r²SCAN+rVV10 finite-difference Γ-point phonons with their ground state (28 atoms, 18 k-points): 3.6 min on 16 vCPUs (Intel Xeon).", "r²SCAN DFPT permittivity and Born charges with their ground state (28 atoms, 18 k-points, further k-points of its own for the field's response): 50 s on 16 vCPUs (AMD EPYC).", "Together these used 70 vCPU-minutes."]}}